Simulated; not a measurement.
{"formula": "CeAg2TeO6", "space_group": "R-3", "property": "Bader charges", "method": {"name": "r²SCAN, with Bader's analysis of the density", "program": "our DFT code", "known_error": "In our tests on over 100 crystals, our DFT code's and VASP's mean charges of an element differed by 0.01 e in the median, and by about 0.3 e at most, in perchlorates, where our DFT code's match a calculation with all the electrons."}, "notes": ["A Bader charge is not an oxidation state: in a salt it's usually smaller, and in an alloy it also counts how the atoms share the space.", "Our own script averages the atoms' charges, and gives any maximum of the density on a bond between two like atoms of a non-metal or metalloid to those atoms.", "The values leave out spin–orbit coupling.", "The remaining notes are on the crystal's structure and ground state.", "r²SCAN puts Cu's and Ag's filled d levels too high, so such a compound's gap is typically 0.8 to 1.5 eV too narrow, and can close.", "With spin–orbit coupling a gap in r²SCAN is usually too narrow, so it needn't be nearer the real one than the gap without."], "structure": {"cell": {"a": 5.677, "c": 14.349}, "sites": [["Ag", "6c", 0, 0, 0.2492], ["Ce", "3a", 0, 0, 0], ["Te", "3b", 0, 0, 0.5], ["O", "18f", 0.0297, 0.4235, 0.2441]], "relaxed_in": "r²SCAN", "starting_structure": "a calculated one from the Alexandria database"}, "values": {"mean_charges_e": {"Ag": 0.69, "Ce": 2.42, "Te": 3.44, "O": -1.21}, "mean_basin_volumes_Å3": {"Ag": 17.7, "Ce": 15.4, "Te": 8.4, "O": 12.4}}, "ground_state": {"method": "r²SCAN", "program": "our DFT code", "energy_above_hull_meV_per_atom": 2, "magnetic_order": "none"}, "run_times": {"this_property": ["Our DFT code, r²SCAN single point with Bader charges (10 atoms, 7×7×7 k-mesh): 37 s on 4 vCPUs (Intel Xeon)."]}}